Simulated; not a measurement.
{"formula": "AgV2O6", "space_group": "P-1", "property": "refractive index and optical absorption", "method": {"name": "r²SCAN by independent particles, moved to HSE06's gap, without excitons, local fields, phonons or spin–orbit coupling", "program": "dft", "known_error": "We have no test on magnets, and in our tests on 54 other crystals with direct gaps over 1.2 eV, it missed the refractive index measured below the gap by 3% on average."}, "notes": ["The onsets share the error of HSE06's gap. We have no test on such magnets, and in our tests on 44 magnetic insulators of 3d metals HSE06 missed the measured gap by 0.7 eV on average.", "The remaining notes are on the crystal's structure and ground state.", "r²SCAN can choose the wrong magnetic order, or give one to a crystal that really has none."], "caution": "Some of these results are doubtful; see the notes after them.", "structure": {"cell": {"a": 3.588, "b": 4.985, "c": 6.677, "alpha": 69.18, "beta": 87.1, "gamma": 69.72}, "sites": [["Ag", "1a", 0, 0, 0], ["V", "2i", 0.1712, 0.6275, 0.6398], ["O", "2i", 0.0142, 0.9533, 0.6991], ["O", "2i", 0.3109, 0.3908, 0.4337], ["O", "2i", 0.2815, 0.3469, 0.8779]], "relaxed_in": "r²SCAN", "starting_structure": "a calculated one, made by putting other elements into a structure from the Materials Project or the Crystallography Open Database and relaxing it with the learned potential PET-OMat"}, "values": {"refractive_index_at_long_wavelengths": 2.86, "electronic_permittivity": 8.34, "refractive_index_at_589_nm": 1.67, "refractive_index_at_589_nm_by_polarisation": {"at 16° from c": 1.26, "at 37° from b": 1.36, "nearly perpendicular to the bc plane": 2.41}, "birefringence_at_long_wavelengths": 0.893, "birefringence_at_589_nm": 1.151, "abbe_number": null, "onset_of_direct_absorption_at_1_per_μm_eV": 1.85, "onset_above_band_gap_eV": 0.24, "onset_of_direct_absorption_at_10_per_μm_eV": 1.85, "direct_absorption_at_589_nm_per_μm": 42, "efficiency_of_an_ideal_solar_cell_0.5_μm_thick_by_direct_absorption_percent": 21.9}, "ground_state": {"method": "r²SCAN", "program": "dft", "energy_above_hull_meV_per_atom": 17, "magnetic_order": "antiferromagnetic"}, "notes_on_the_results": {"notes": ["Every transition is moved up by 1.24 eV, which makes the least direct gap 1.85 eV, as in HSE06. The band gap in HSE06 is 1.62 eV, and without phonons nothing is absorbed between the two.", "The transition across r²SCAN's least direct gap is weak: its Kane energy 2|p|²/m is 0.24 eV, as a mean over polarisations. No transition at that point up to 3.0 eV higher has a mean Kane energy of 1 eV. But absorption is strong just above that gap, so the transition across the least direct gap doesn't describe the edge.", "Up to 9 eV, the mean ε₂, smoothed, has peaks of 20 at 1.9 eV, 9.9 at 4.7 eV, 6.1 at 7.0 eV and 5.4 at 8.3 eV.", "Light of 589 nm lies above the direct gap, so the index there is the real part of a complex one, which we haven't tested and which can change fast with the wavelength. The mean index doesn't rise from 656 nm to 486, where it is 5.87 and 2.16, so it has no Abbe number.", "The mean indices, the absorption, its onsets and the efficiency are from n and k averaged over the three principal polarisations, whose permittivities are the eigenvalues of the complex tensor. The electronic permittivity is the mean of those eigenvalues in the static limit, and so needn't be the mean index squared. At 589 nm the three polarisations have indices of 1.26, 1.36 and 2.41, and coefficients 4πk/λ of 86, 40 and 0.64 per μm. Where the polarisations differ much, a real film or powder can be far from their mean, depending on its grains' size and orientation. For the first polarisation, ε₁ is negative, and a flat face would reflect 77% of the light, so the coefficient says how fast light dies away inside the crystal, and not how much of a beam is absorbed. Strong transitions at lower photon energies push at least one polarisation's ε₁ near or below zero there. Local fields and those transitions' lifetimes would move and weaken that resonance, so the values at this wavelength are only rough.", "Sunlight (AM1.5G) offers 25.0 mA/cm² above the band gap of 1.62 eV, of which a film 500 nm thick on a mirror, with no reflection at its front, absorbs 18.2 by direct transitions. With only the radiative loss of a perfect absorber with that gap, a film's efficiency would be 21.9%. That is as uncertain as the absorption near the edge.", "The shift exceeds the gap that it corrects, so the strength of the absorption near the edge is uncertain. Where that absorption is strong, the index is uncertain too, even at long wavelengths. In a magnet one shift for all transitions is crude, and those within an ion's own shell, which colour many such crystals, are missing.", "The remaining notes are on the crystal's structure and ground state.", "The crystal's relaxation moved far from the starting structure.", "Without a U, the gap in r²SCAN of a compound with moments on an open d shell can be several times too narrow."]}, "run_times": {"this_property": ["HSE06 single point with band energies (18 atoms, 36 k-points, bands at 10 k-points, spin-polarised): 66 s on 16 vCPUs (AMD EPYC).", "r²SCAN single point with independent-particle optics, 2 runs (18 atoms, 480 k-points, spin-polarised): 73 s (1 k-point for the optics, 43 empty bands) and 43 min (69 empty bands) on 16 vCPUs (AMD EPYC).", "Together these used 12 vCPU-hours."]}}